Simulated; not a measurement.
{"formula": "Y2WMoC3", "space_group": "Cm", "property": "Bader charges", "method": {"name": "r²SCAN, with Bader's analysis of the density", "program": "our DFT code", "known_error": "In our tests on over 100 crystals, our DFT code's and VASP's mean charges of an element differed by 0.01 e in the median, and by about 0.3 e at most, in perchlorates, where our DFT code's match a calculation with all the electrons."}, "notes": ["A Bader charge is not an oxidation state: in a salt it's usually smaller, and in an alloy it also counts how the atoms share the space.", "Our own script averages the atoms' charges, and gives any maximum of the density on a bond between two like atoms of a non-metal or metalloid to those atoms.", "Electrons between the atoms, as in an electride, count as an atom's unless the density has a maximum there.", "The values leave out spin–orbit coupling."], "structure": {"cell": {"a": 11.308, "b": 3.393, "c": 5.692, "beta": 107.41}, "sites": [["Y", "2a", 0, 0, 0], ["Y", "2a", 0.2263, 0, 0.6451], ["W", "2a", 0.4614, 0, 0.4449], ["Mo", "2a", 0.7626, 0, 0.1978], ["C", "2a", 0.3412, 0, 0.0833], ["C", "2a", 0.6123, 0, 0.3252], ["C", "2a", 0.8869, 0, 0.5638]], "relaxed_in": "r²SCAN", "starting_structure": "a calculated one from the Open Quantum Materials Database"}, "values": {"mean_charges_e": {"Y": 1.73, "W": 1.01, "Mo": 0.86, "C": -1.77}, "mean_basin_volumes_Å3": {"Y": 14.6, "W": 17.2, "Mo": 16.6, "C": 13.7}}, "ground_state": {"method": "r²SCAN", "program": "our DFT code", "energy_above_hull_meV_per_atom": 27, "magnetic_order": "none"}, "run_times": {"this_property": ["Our DFT code, r²SCAN single point with Bader charges (7 atoms, 972 k-points): 13 s on 16 vCPUs (AMD EPYC)."]}}